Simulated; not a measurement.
{"formula": "Bi6SeO12", "space_group": "R-3", "property": "point defect", "of": {"defect": "interstitial Bi"}, "method": {"name": "HSE06 supercell at one k-point, with the atoms held where r²SCAN left them after a search in PBEsol, and corrected for its size", "program": "VASP 6.6.1, with our DFT code for the band gap and the permittivities, and pydefect 0.10.1 for the correction", "known_error": "This sort of defect wasn't checked systematically, but donors' levels deeper than 0.1 eV were 0.3 eV from measured ones on average, and anion vacancies' 0.5 eV."}, "notes": ["Charges from +5 to +1 were calculated, in a supercell of 76 atoms whose images lie 10.4 Å apart. There, at one mean-value k-point, away from Γ, VASP relaxed 19 defect structures with PBEsol, and then, with r²SCAN, the best at each charge that the defect held. A relaxation stops, often at its first step in the second functional, once it is predicted to gain under 4 meV more in the first or 8 meV in the second, and that gain is counted. One that runs out of steps may have up to 50 meV left. The size correction (after Kumagai and Oba) uses a static permittivity of 25 to 46 by axis.", "Only its likeliest places were calculated, so a lower one may have been missed. Only the nearest neighbours are listed, so longer bonds may be left out.", "In such a compound of Bi, HSE06's gap may be too wide as well as too narrow, and the levels' depths err with it.", "The remaining notes are on the crystal's structure and ground state.", "With spin–orbit coupling a gap in r²SCAN is usually too narrow, so it needn't be nearer the real one than the gap without."], "caution": "Some of these results are doubtful; see the notes after them.", "values": {"host_band_gap_eV": 3.03, "stable_charges": [5, 3, 1, 0], "further_charges_may_be_stable": true, "transition_levels": [{"charges": "+5/+3", "above_valence_band_eV": 0.64, "below_conduction_band_eV": 2.39}, {"charges": "+3/+1", "above_valence_band_eV": 1.04, "below_conduction_band_eV": 1.98}, {"charges": "+1/0", "above_valence_band_eV": null, "below_conduction_band_eV": null}]}, "structure": {"cell": {"a": 10.412, "c": 9.186}, "sites": [["Bi", "18f", 0.0471, 0.2372, 0.6597], ["Se", "3a", 0, 0, 0], ["O", "18f", 0.0363, 0.161, 0.8894], ["O", "18f", 0.0399, 0.203, 0.3922]], "relaxed_in": "r²SCAN", "starting_structure": "a calculated one from the Alexandria database"}, "ground_state": {"method": "r²SCAN", "program": "our DFT code", "energy_above_hull_meV_per_atom": 103, "magnetic_order": "none"}, "notes_on_the_results": {"notes": ["VASP then ran HSE06 on five of the defect's structures and on the perfect cell, with the atoms held. Those are the states that were stable in r²SCAN or might become so, and the hybrid hasn't tested any other charge. The valence-band top is the perfect cell's highest level, moved by r²SCAN's step from its k-point to the true top, and the gap of 3.0 eV is HSE06's by our DFT code. These values leave out spin–orbit coupling, which narrows the ground state's gap by 0.13 eV.", "As the Fermi level rises through the gap, the defect's charge goes from +5 to +3, then +1, then 0. (+5/+3) lies 0.64 eV above the valence-band top and 2.39 eV below the conduction-band bottom. It takes more than one electron at once (negative U), and there the charge +4 lies 0.27 eV higher. (+3/+1) lies 1.04 eV above the valence-band top and 1.98 eV below the conduction-band bottom. It takes more than one electron at once (negative U), and there the charge +2 lies 0.13 eV higher. (+1/0) isn't settled: at a charge of 0, its electron might trap itself in so polar a crystal, and no distortion that would trap it was calculated. It isn't known whether the defect can turn negative.", "Counting from the valence-band top, the study from r²SCAN's energies, in the same gap, has (+5/+3) at 0.66 eV; (+3/+2) at 0.87 eV; (+2/+1) at 0.97 eV; (+1/0) not settled.", "At a charge of +3, it has 5 O at 2.16 to 2.46 Å, and one Bi atom has moved 1.0 Å away from it. At a charge of +1, it has 6 O at 2.33 to 2.44 Å and 1 Se at 2.79 Å. At a charge of +5, it has 6 O at 2.11 to 2.17 Å, and one Bi atom has moved 1.0 Å away from it.", "At a charge of +5 at least one starting structure didn't settle, or rearranged the whole cell, and is left out. At a charge of +5 the correction for the cell's size is 2.5 eV. It takes the charge as a point, and hasn't been tested here at so high a charge, so what rests on that state is less sure than usual.", "The remaining notes are on the crystal's structure and ground state.", "Without spin–orbit coupling, a wide gap in r²SCAN of an oxide of Bi is typically within about 10% of the measured edge of absorption."]}, "run_times": {"this_property": ["Our DFT code, r²SCAN single point, 2 runs (19 atoms): 24 s (54 k-points) and 31 s (144 k-points) on 4 vCPUs.", "Our DFT code, HSE06 single point with band energies (19 atoms, 54 k-points, bands at 2 k-points): 99 s on 16 vCPUs (AMD EPYC).", "Our DFT code, r²SCAN single point with band energies (19 atoms, 80 k-points, bands at 4 k-points): 16 s on 4 vCPUs (Intel Xeon 6975P-C).", "Our DFT code, r²SCAN DFPT Γ-point phonons, permittivity and Born charges with their ground state (19 atoms, 4×4×4 k-mesh, further k-points of its own for the field's response): 3.6 min on 4 vCPUs (Intel Xeon 6975P-C).", "pydefect, finite-size charge corrections, 30 runs: 2 to 4 s each on 4 vCPUs, summing to 78 s.", "Its runs, timed or not, include those on the perfect crystal, and the semilocal search for the defect's structures."]}}